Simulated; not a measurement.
{"formula": "Ba2AgZn", "space_group": "R3m", "property": "electric field gradients and quadrupole couplings", "method": {"name": "r²SCAN+rVV10", "program": "dft", "known_error": "In our tests on 74 crystals, 83 quadrupole couplings of various elements lay typically 10% from the measured ones, and within 25% four times in five, though small ones can be far off."}, "notes": ["The gradients are for atoms at rest. Vzz is the tensor's principal value of largest size. A coupling is the size of eQVzz/h, for the isotope's tabulated quadrupole moment Q (Stone, IAEA, INDC(NDS)-0833, 2021). A site's number counts its element's sites in the structure's order."], "caution": "Some of these results are doubtful; see the notes after them.", "structure": {"cell": {"a": 4.679, "c": 25.094}, "sites": [["Ba", "3a", 0, 0, 0], ["Ba", "3a", 0, 0, 0.1708], ["Ag", "3a", 0, 0, 0.4187], ["Zn", "3a", 0, 0, 0.752]], "relaxed_in": "r²SCAN+rVV10", "starting_structure": "a calculated one from the Alexandria database"}, "values": {"sites": {"Ba1": {"Vzz_1e21_V_per_m2": -0.67, "asymmetry": 0.0, "isotope": "137Ba", "quadrupole_coupling_size_MHz": 3.84, "highest_NQR_line_MHz": 1.92}, "Ba2": {"Vzz_1e21_V_per_m2": -0.66, "asymmetry": 0.0, "isotope": "137Ba", "quadrupole_coupling_size_MHz": 3.77, "highest_NQR_line_MHz": 1.89}, "Ag": {"Vzz_1e21_V_per_m2": 9.94, "asymmetry": 0.0}, "Zn": {"Vzz_1e21_V_per_m2": 5.11, "asymmetry": 0.0, "Vzz_axis": "along c", "isotope": "67Zn", "quadrupole_coupling_size_MHz": 15.1, "highest_NQR_line_MHz": 4.52}}}, "ground_state": {"method": "r²SCAN+rVV10", "program": "dft", "energy_above_hull_meV_per_atom": 18, "magnetic_order": "none"}, "notes_on_the_results": {"notes": ["At Ba1, Ba2 and Ag, a coarser mesh of k-points may change the gradient by up to a quarter, or by 0.04 × 10²¹ V/m² where it is small."]}, "run_times": {"this_property": ["r²SCAN+rVV10 single point with electric field gradients, 2 runs (4 atoms): 17 s (2,916 k-points) and 27 s (6,912 k-points) on 16 vCPUs (AMD EPYC)."]}}